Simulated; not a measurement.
{"formula": "ZrIrBi", "space_group": "F-43m", "property": "second-order optical susceptibility", "method": {"name": "r²SCAN perturbation theory to third order, for the electrons at low frequency with the ions held", "program": "The DFT code, with our own scripts for the figures over directions", "known_error": "The error of these figures isn't known, since our tests against measurement counted no such run."}, "notes": ["The response has local fields but no excitons, and keeps r²SCAN's own gap, which is about 0.6 eV on its k-mesh, though a mesh can miss the band edges.", "A direction in square brackets is a lattice vector's.", "If spin–orbit coupling, which this response leaves out, makes the real gap narrower than r²SCAN's is without it, the electrons' response is probably larger, and if it closes or inverts the gap these values don't hold.", "The remaining notes are on the crystal's structure and ground state.", "Without spin–orbit coupling, the gap in r²SCAN of a compound of Pb, Bi or Po can be far wider than the real one, as it is in PbTe and Bi₂Te₃.", "With spin–orbit coupling a gap in r²SCAN is usually too narrow, so it needn't be nearer the real one than the gap without."], "caution": "Some of these results are doubtful; see the notes after them.", "values": {"powder_d_pm_per_V": null, "largest_d_with_pump_and_harmonic_polarised_alike_pm_per_V": null}, "structure": {"cell": {"a": 6.443}, "sites": [["Zr", "4a", 0, 0, 0], ["Ir", "4c", 0.25, 0.25, 0.25], ["Bi", "4b", 0.5, 0.5, 0.5]], "relaxed_in": "r²SCAN", "starting_structure": "a calculated one, made by putting other elements into a structure from the Materials Project or the Crystallography Open Database and relaxing it with the learned potential PET-OMat"}, "ground_state": {"method": "r²SCAN", "program": "dft", "energy_above_hull_meV_per_atom": 0, "magnetic_order": "none"}, "notes_on_the_results": {"notes": ["This run failed a check, so its figures are only in these notes, as calculated, and aren't given as values. In r²SCAN the least direct gap is only 0.55 eV, under our limit of 0.7 eV, below which a response of third order depends strongly on the gap, and may not be converged.", "d = χ⁽²⁾/2 in pm/V, with x, y and z along a, b and c: d₁₄ = −745, and symmetry gives the rest.", "Kurtz and Perry's root mean square over orientations, as for a powder, is 629 pm/V. With the pump and its harmonic polarised alike, d reaches 860 pm/V, along [111].", "The electrons' refractive index at low frequency is 4.279. Miller's ratio, the powder's d over the cube of the mean susceptibility of 17.3, is 0.121 pm/V. The run bounds its own numerical error at 1.40 pm/V in an entry of d."]}, "run_times": {"this_property": ["r²SCAN DFPT Raman tensors and χ⁽²⁾ with their ground state (3 atoms, 5×5×5 k-mesh, 9×9×9 k-mesh for the density and further k-points of its own for the field's response): 40 s on 16 vCPUs (AMD EPYC)."]}}